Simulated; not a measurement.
{"formula": "Y12Al7P", "space_group": "I4/mcm", "property": "electric field gradients and quadrupole couplings", "method": {"name": "r²SCAN", "program": "dft", "known_error": "In our tests on 74 crystals, none a known magnet or with a U, 83 quadrupole couplings lay typically 10% from the measured ones, but small ones can be far off, and in four salts with nearly degenerate d orbitals Fe's Mössbauer splittings were mostly 1.6 to 3 times too large."}, "notes": ["The gradients are for atoms at rest. Vzz is the tensor's principal value of largest size. A coupling is the size of eQVzz/h, for the isotope's tabulated quadrupole moment Q (Stone, IAEA, INDC(NDS)-0833, 2021). A site's number counts its element's sites in the structure's order.", "The gradients are those of the magnetic state, whose order, uneven filling of the orbitals or slight distortion can give a site a gradient or an asymmetry that the structure's symmetry forbids. Where it makes a site's atoms differ, the largest is given. An NQR line leaves out the hyperfine field of that order, which would split it."], "caution": "Some of these results are doubtful; see the notes after them.", "structure": {"cell": {"a": 11.628, "c": 15.321}, "sites": [["Y", "8g", 0, 0.5, 0.1467], ["Y", "8h", 0.1714, 0.6714, 0], ["Y", "32m", 0.0642, 0.1984, 0.1379], ["Al", "4c", 0, 0, 0], ["Al", "8h", 0.3793, 0.8793, 0], ["Al", "16l", 0.1785, 0.6785, 0.2033], ["P", "4a", 0, 0, 0.25]], "relaxed_in": "r²SCAN", "starting_structure": "a guess, made by putting other elements into another crystal's structure, and relaxing or resizing it with learned potentials"}, "values": {"sites": {"Y1": {"Vzz_1e21_V_per_m2": 5.89, "asymmetry": 0.88}, "Y2": {"Vzz_1e21_V_per_m2": 5.22, "asymmetry": 0.62}, "Y3": {"Vzz_1e21_V_per_m2": 2.77, "asymmetry": 0.53}, "Al1": {"Vzz_1e21_V_per_m2": -1.5, "asymmetry": 0.0, "Vzz_axis": "along c", "isotope": "27Al", "quadrupole_coupling_size_MHz": 5.33, "highest_NQR_line_MHz": 1.6}, "Al2": {"Vzz_1e21_V_per_m2": 1.14, "asymmetry": 0.92, "Vzz_axis": "at right angles to c", "isotope": "27Al", "quadrupole_coupling_size_MHz": 4.05, "highest_NQR_line_MHz": 1.09}, "Al3": {"Vzz_1e21_V_per_m2": 0.87, "asymmetry": 0.56, "Vzz_axis": "at right angles to c", "isotope": "27Al", "quadrupole_coupling_size_MHz": 3.08, "highest_NQR_line_MHz": 0.876}, "P": {"Vzz_1e21_V_per_m2": 0.8, "asymmetry": 0.0}}}, "ground_state": {"method": "r²SCAN", "program": "dft", "energy_above_hull_meV_per_atom": 3, "magnetic_order": "ferromagnetic", "kind_of_order_is_decided_in_this_method": false}, "notes_on_the_results": {"notes": ["By Löwdin's projections, Al1's p orbital along the axis of Vzz holds 0.89 electrons, and the two across it 0.88 each on average; Al2's p orbital along the axis of Vzz holds 0.87 electrons, and the two across it 0.94 each on average; Al3's p orbital along the axis of Vzz holds 0.81 electrons, and the two across it 0.92 each on average. These counts move charge from anions to cations, so they compare only between sites with like neighbours, and to about 0.03 electron. In our tests an imbalance of under 0.2 electron followed the gradient poorly.", "At Y1, Y2, Y3 and P, a coarser mesh of k-points may change the gradient by up to a quarter, or by 0.04 × 10²¹ V/m² where it is small.", "Where the asymmetry is near 1, Vzz's sign and axis say little.", "The remaining notes are on the crystal's structure and ground state.", "The magnetic order is undecided, since the lowest states are too close to rank with confidence. DFT often gives a metal weak moments that the real one lacks, so this one's may not be real."]}, "run_times": {"this_property": ["r²SCAN single point with electric field gradients, 2 runs (40 atoms, spin-polarised): 80 s (75 k-points) and 2.4 min (5×5×5 k-mesh) on 16 vCPUs.", "r²SCAN single point (40 atoms, 5×5×5 k-mesh, spin-polarised): 2.7 min on 16 vCPUs (Intel Xeon).", "Together these used 1.7 vCPU-hours."]}}